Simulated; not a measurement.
{"formula": "Mg6AuAl2", "space_group": "P-62m", "property": "relaxed structure and formation energy", "method": {"name": "r²SCAN", "program": "dft", "known_error": "On alloys and other crystals with few anions or none in our tests, it missed measured formation enthalpies by 0.05 eV per atom and volumes by 1.5% on average. Its competing phases and elements may have used any of our builds. Put on one zero, their energies agreed within 0.13 meV per atom in nine of ten, but about one magnetic run in fifty ended in another state."}, "notes": ["A learned potential took the relaxation's first steps, and DFT finished it. No distortion of lower symmetry was looked for, except any that an order of spins or orbitals brings, so the crystal may be unstable against one.", "The values with spin–orbit coupling rest on a further run, with no atom moved. All the others leave it out.", "The hull is built from a list of measured and predicted phases of these elements, in the same method. Most of those were relaxed by a learned potential and then loosely by DFT, which in a few left the potential's cell as it was.", "In our tests the cohesive energies of 22 transition metals missed by 0.4 eV per atom on average, and a compound carries its elements' errors in proportion.", "The states at the Fermi level are averaged over about 0.1 eV.", "A label such as Mg1 counts that element's sites, in the structure's order.", "The formation energy is relative to hcp Mg, fcc Au and fcc Al.", "Our list of phases has no other structure of this formula, so none was compared."], "values": {"formation_energy_eV_per_atom": -0.169, "energy_above_hull_meV_per_atom": 34, "cohesive_energy_eV_per_atom": 2.49, "band_gap_eV": 0.0, "states_at_fermi_level_per_eV_per_atom": 0.38, "unenhanced_sommerfeld_coefficient_mJ_per_K2_per_mol_of_atoms": 0.9, "density_g_per_cm3": 3.67, "volume_Å3_per_atom": 19.96, "magnetic_order": "none", "formation_energy_with_spin_orbit_eV_per_atom": -0.175, "band_gap_with_spin_orbit_eV": 0.0, "states_at_fermi_level_with_spin_orbit_per_eV_per_atom": 0.39, "dimensions_of_bonding": 3, "is_polar": false, "nearest_neighbours_Å": {"Mg–Au": 2.73, "Mg–Al": 2.91}, "neighbours": {"Mg1": "1 Au at 2.98 Å, 4 Al at 2.99 Å and 8 Mg (4 at 3.14, 2 at 3.23 and 2 at 3.29 Å)", "Mg2": "2 Au at 2.73 Å, 2 Al at 2.91 Å and 8 Mg (4 at 3.14, 2 at 3.23 and 2 at 3.29 Å) [anticuboctahedron]", "Au": "9 Mg (6 at 2.73 and 3 at 2.98 Å)", "Al": "9 Mg (3 at 2.91 and 6 at 2.99 Å) and 2 Al at 3.29 Å"}, "shortest_distances_of_other_pairs_Å": {"Au–Au": 3.29}, "lowest_mixture_of_other_formulas": [{"formula": "Mg3Al2", "space_group": "P4_132", "share_of_atoms": 0.556, "formation_energy_eV_per_atom": -0.018, "structure_is_from": "OQMD"}, {"formula": "Mg3Au", "space_group": "P6_3cm", "share_of_atoms": 0.444, "formation_energy_eV_per_atom": -0.434, "structure_is_from": "the Materials Project"}], "energy_above_that_mixture_meV_per_atom": 34}, "structure": {"cell": {"a": 7.943, "c": 3.288}, "sites": [["Mg", "3f", 0.3748, 0, 0], ["Mg", "3g", 0.7249, 0, 0.5], ["Au", "1a", 0, 0, 0], ["Al", "2d", "1/3", "2/3", 0.5]], "relaxed_in": "r²SCAN", "before_relaxation": {"source": "a calculated one from the Alexandria database", "space_group": "P-62m", "cell": {"a": 7.977, "c": 3.337}, "sites": [["Mg", "3f", 0.3747, 0, 0], ["Mg", "3g", 0.7244, 0, 0.5], ["Au", "1a", 0, 0, 0], ["Al", "2d", "1/3", "2/3", 0.5]]}}, "notes_on_the_results": {"notes": ["No lower state came from starting with parallel or opposed spins."]}, "run_times": {"relaxation_and_ground_state": ["The learned potential PET-MAD, first guess at the structure, which DFT may not use (9 atoms): 11 s on 4 vCPUs (AMD EPYC).", "r²SCAN single point, 8 runs (9 atoms): from 11 s (275 k-points, light settings) to 21 s (735 k-points) on 4 vCPUs (AMD EPYC), summing to 1.9 min.", "r²SCAN single point, 3 runs (18 atoms, spin-polarised, light settings): from 13 s (150 k-points) to 20 s (198 k-points) on 16 vCPUs (AMD EPYC), summing to 46 s.", "r²SCAN relaxation (9 atoms, 300 k-points, 5 steps): 22 s on 4 vCPUs (AMD EPYC).", "r²SCAN relaxation (9 atoms, 735 k-points, 6 steps): 14 s on 16 vCPUs (AMD EPYC).", "r²SCAN single point with band energies (9 atoms, 300 k-points, bands at 144 k-points): 8 s on 16 vCPUs (AMD EPYC).", "r²SCAN single point with density of states (9 atoms, 144 k-points, 1,152-point k-mesh for the density of states): 12 s on 4 vCPUs (AMD EPYC).", "r²SCAN+SOC single point with density of states (9 atoms, 144 k-points, 1,152-point k-mesh for the density of states): 21 s on 16 vCPUs (AMD EPYC).", "Together these used 35 vCPU-minutes."]}}